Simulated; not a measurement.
{"material": "amorphous Nb₂O₅", "defect": "Al in place of Nb", "method": "These results are calculated by density functional theory, in the hybrid HSE06 unless a key names another functional. The film is modelled by 6 periodic cells, with no surface, which were chosen from 8 for a low energy and a wide gap. First the learned potential PET-MAD-S 1.6 quenched them from the melt at about 60 K/ps, with springs to keep hot anions from pairing. r²SCAN then aged each by keeping whichever of over 100 local disturbances lowered it, and r²SCAN+rVV10 relaxed it to zero stress. Plain r²SCAN then relaxed its atoms once more. Each site is a random Nb atom of a cell. The film only relaxes about the defect, and isn't melted or annealed with it, so an impurity that was there during growth may be bonded otherwise. Our plane-wave PAW DFT code relaxed each charge at fixed volume and spin, first in r²SCAN (500 eV) from distorted starts and from the neighbouring charges' structures, and then in HSE06 (450 eV) from the best of those, at Γ. Spin–orbit coupling and zero-point motion are left out. Charged cells have Kumagai and Oba's correction, and vertical levels that of Gake et al., both in our own code, with the film's dielectric constants from perturbation theory in r²SCAN, at Γ in one to three of its cells.", "known_error": "In our tests, mostly on vacancies, H and main-group guests in oxides and nitrides, a site's thermodynamic level in HSE06 moved by 0.05 eV in VASP at the same structures (root mean square), by 0.2 in a cell four times as large, and by 0.2 with 60% more starts, which moved a mean of six sites by 0.1. Most hardly moved, and a few by 1 eV or more. Those starts moved HSE06's vertical levels by 0.4 eV, and formation energies in both HSE06 and r²SCAN by 0.2, apart from two sites in Si₃N₄. Where we compared them, HSE06's gaps of such cells lay from about 1.5 eV under measured ones (SiO₂ and AlN) to about 1 over (Nb₂O₅), so whether a level near an edge is in a real film's gap isn't settled.", "check_against_measurements": "In HSE06, eleven vertical levels in amorphous oxides were 0.9 eV from measured absorption, photoemission and detrapping energies (root mean square), which misses our bar of 0.6, though an absorption also has the attraction that these leave out. The error in a change was 1.2 eV, against 2.1 for predicting none. HSE06's thermodynamic levels in two silicate glasses failed against redox potentials in melts: under 80% of pairs were in order, and changes were worse than predicting none. A melt compensates each charge and these cells don't, and the errors follow the defect's charge, by about 1 eV for each unit.", "warnings": ["Some of these results are doubtful; see the notes after them."], "definitions": "A level is the Fermi level at which two relaxed charges are equal in energy, whatever barrier lies between them. A vertical level keeps the atoms of its first charge, and has no attraction between electron and hole. Each method's edges are its own highest filled and lowest empty levels of the same cell with nothing added. They can be tail states, and they and the film's own traps can lie on the miscoordinated atoms that a fast quench leaves. U is the level at which a charge gains an electron less that at which it loses one. It is given only at sites where every carrier is on or beside the defect, and the spin on the Al changes in both steps with no bond between anions made or broken, so its mean needn't be the difference of the mean levels. A carrier counts as spread if under about half of it lies in a sphere of 15 atoms' volume. So small a cell can't hold a shallow, hydrogen-like state. A state with no unpaired electron is spin-restricted. Each method has its own state of each charge, which is the lowest that it found, except that one with a spread carrier has to be 0.7 eV lower to count, and one with a carrier trapped elsewhere 0.5 eV. Charges that weren't tried can be lower, as the film itself can trap further carriers. A bond is any contact within 0.45 Å of the covalent radii's sum that no third atom bridges at over 80°. Formation energies have the Fermi level at the method's own valence edge, and exchange atoms with fcc Al and bcc Nb. They leave out what the glass itself gained, where undoing the defect shows a gain. If the Al held all the change, its formal valence would be the charge plus 5. An atom's spin or share is that in its Voronoi cell.", "charges_tried": ["0", "−1", "−2"], "site": "1 of 6", "place_angstrom": [8.28, 1.23, 5.79], "bonds_of_the_Nb_that_was_there_in_r2scan": "O at 1.83, O at 1.92, O at 1.93, O at 1.95, O at 2.15, O at 2.42 Å", "the_host_cells_atoms_by_number_of_bonds_in_r2scan": {"Nb": {"5": 5, "6": 20, "7": 5}, "O": {"2": 46, "3": 28, "4": 1}}, "structure_before_relaxing_made_from_the_r2scan_host": {"lattice_angstrom": [[11.512, -0.015, 0.574], [-0.01, 10.748, 0.64], [0.573, 0.649, 11.351]], "positions_angstrom": {"Nb1": [6.66, 9.51, 2.52], "Nb2": [5.42, 9.87, 7.7], "Nb3": [1.35, 2.4, 8.86], "Nb4": [9.35, 10.82, 0.12], "Nb5": [4.85, 7.41, 5.69], "Nb6": [1.37, 9.52, 9.82], "Nb7": [2.93, 7.28, 12.13], "Nb8": [1.31, 6.14, 6.34], "Nb9": [6.07, 6.37, 10.17], "Nb10": [9.18, 4.32, 4.48], "Nb11": [0.21, 3.39, 5.44], "Nb12": [8.45, 7.42, 4.72], "Nb13": [11.64, 7.8, 3.93], "Nb14": [4.45, 2.54, 7.27], "Nb15": [4.84, 9.69, 11.32], "Nb16": [7.38, 2.85, 9.11], "Nb17": [4.88, 6.33, 2.7], "Nb18": [8.22, 8.67, 9.58], "Nb19": [0.41, 5.66, 10.1], "Nb20": [8.89, 1.68, 2.22], "Nb21": [4.58, 11.41, 5.07], "Nb22": [0.83, 11.32, 3.8], "Nb23": [3.16, 1.67, 0.41], "Nb24": [9.33, 5.88, 8.01], "Nb25": [3.36, 6.82, 8.75], "Nb26": [10.09, 7.29, 0.98], "Nb27": [10.92, 9.35, 7.28], "Nb28": [5.66, 3.29, 1.01], "Nb29": [5.6, 3.68, 4.57], "O30": [0.55, 2.57, 7.08], "O31": [9.12, 7.92, 11.44], "O32": [4.17, 7.73, 4.01], "O33": [11.04, 6.0, 12.29], "O34": [8.21, 5.82, 3.73], "O35": [5.47, 10.42, 3.51], "O36": [7.19, 9.56, 8.24], "O37": [9.99, 12.15, 1.37], "O38": [10.49, 0.82, -1.7], "O39": [3.96, 7.71, 1.37], "O40": [9.75, 2.8, 5.75], "O41": [4.13, 2.53, 5.24], "O42": [11.93, 7.79, 10.79], "O43": [4.77, 5.55, 8.98], "O44": [2.79, 2.76, 10.28], "O45": [1.93, 0.61, 9.08], "O46": [2.37, 6.08, 10.71], "O47": [7.7, 6.59, 9.14], "O48": [9.35, 10.58, 6.9], "O49": [2.84, 3.19, 7.82], "O50": [5.41, 2.15, 3.33], "O51": [1.75, 4.51, 5.46], "O52": [2.94, 11.13, 4.53], "O53": [3.98, 11.17, 11.95], "O54": [4.82, 10.13, 9.47], "O55": [0.87, 9.41, 3.04], "O56": [3.27, 6.6, 6.67], "O57": [9.48, 3.37, 2.92], "O58": [10.19, 8.12, 5.31], "O59": [9.85, 7.58, 2.89], "O60": [4.17, 11.39, 7.31], "O61": [8.54, 4.27, 8.42], "O62": [0.89, 2.18, 4.26], "O63": [4.3, 7.54, 10.4], "O64": [8.35, 1.92, 10.3], "O65": [7.4, 3.32, 4.95], "O66": [10.93, 4.8, 4.67], "O67": [11.14, 9.9, 11.85], "O68": [8.16, 10.55, 1.92], "O69": [0.44, 10.28, 5.51], "O70": [10.45, 5.92, 9.6], "O71": [6.74, 7.34, 5.71], "O72": [7.89, 1.93, 7.56], "O73": [4.99, 5.6, 4.65], "O74": [9.43, 8.01, 8.16], "O75": [6.58, 8.27, 10.51], "O76": [-0.81, 0.88, 2.57], "O77": [0.7, 6.99, 1.65], "O78": [1.66, 5.92, 8.36], "O79": [6.46, 0.56, 5.78], "O80": [6.72, 4.38, 10.44], "O81": [8.93, 10.21, 10.26], "O82": [5.55, 2.26, 8.82], "O83": [5.95, 6.1, 12.02], "O84": [4.77, 9.42, 5.85], "O85": [6.32, 7.53, 2.49], "O86": [0.52, 3.81, 9.87], "O87": [3.72, 3.36, 1.14], "O88": [3.06, 5.69, 2.24], "O89": [11.55, 9.89, 8.91], "O90": [4.96, 7.95, 7.81], "O91": [5.75, 4.5, 2.75], "O92": [1.84, 1.26, 1.68], "O93": [11.93, 7.75, 7.34], "O94": [2.58, 9.11, 11.28], "O95": [8.25, 1.01, 3.88], "O96": [8.87, 5.9, 6.17], "O97": [5.19, 1.59, 0.39], "O98": [5.5, 3.93, 6.63], "O99": [2.48, 8.59, 8.67], "O100": [11.13, 5.18, 7.26], "O101": [6.44, 10.24, 12.13], "O102": [7.82, 9.0, 4.05], "O103": [1.27, 6.96, 4.52], "O104": [7.43, 2.61, 1.48], "Al105": [8.28, 1.23, 5.79]}}, "gap_in_hse06_ev": 4.23, "gap_in_r2scan_ev": 3.12, "levels": [{"charges": "0/−1", "above_valence_edge_in_hse06_ev": 2.3, "below_conduction_edge_in_hse06_ev": 1.93, "above_valence_edge_in_r2scan_ev": 1.23, "notes_on_hse06": ["Here the spin changes on the atoms beside the Al, and hardly on the Al itself."]}, {"charges": "−1/−2", "above_valence_edge_in_hse06_ev": 0.94, "below_conduction_edge_in_hse06_ev": 3.29, "above_valence_edge_in_r2scan_ev": 0.33, "notes_on_hse06": ["Here the spin changes on the atoms beside the Al, and hardly on the Al itself."]}, {"charges": "0/−2", "above_valence_edge_in_hse06_ev": 1.62, "below_conduction_edge_in_hse06_ev": 2.61, "above_valence_edge_in_r2scan_ev": 0.78}], "vertical_levels": [{"from_charge": "−1", "to_charge": "−2", "above_valence_edge_in_hse06_ev": 2.71, "below_conduction_edge_in_hse06_ev": 1.53}], "states_in_hse06": [{"charge": "0", "unpaired_electrons": 0, "carriers": "on or beside the defect", "lowest_of_the_charges_tried_at_fermi_levels": "below 1.62 eV", "formation_energy_in_r2scan_ev": 3.47, "bonds_of_the_added_Al": "O at 1.72, O at 1.77, O at 1.77, O at 1.83 Å", "new_bonds_between_anions": ["O76–O95 at 1.46 Å"], "unpaired_electrons_tried_in_either_method": [0, 2], "starts": {"HSE06": 2, "r²SCAN": 18}, "largest_force_ev_per_angstrom": 0.04, "relaxed_positions_of_atoms_that_moved_over_0.15_angstrom": {"Nb2": [5.47, 9.69, 7.76], "Nb3": [1.32, 2.31, 8.97], "Nb4": [9.26, 10.79, 0.23], "Nb6": [1.45, 9.42, 9.62], "Nb10": [9.33, 4.6, 4.38], "Nb11": [0.28, 3.31, 5.62], "Nb16": [7.49, 2.79, 8.82], "Nb20": [8.85, 1.83, 2.26], "Nb21": [4.91, 11.39, 5.26], "Nb22": [1.34, 11.14, 4.18], "Nb23": [3.06, 1.69, 0.53], "O30": [0.51, 2.4, 7.16], "O34": [8.1, 6.03, 3.75], "O35": [5.38, 10.32, 3.57], "O37": [9.97, 12.16, 1.57], "O38": [10.5, 0.82, -1.48], "O40": [9.98, 3.35, 5.68], "O44": [2.61, 2.61, 10.39], "O48": [9.44, 10.46, 7.0], "O49": [2.82, 3.05, 7.87], "O50": [5.92, 1.92, 3.71], "O52": [3.06, 11.04, 4.69], "O55": [0.69, 9.53, 3.2], "O60": [4.41, 11.4, 7.34], "O62": [0.74, 2.01, 4.3], "O64": [8.38, 1.96, 10.12], "O65": [7.45, 3.75, 4.86], "O66": [10.76, 5.66, 4.22], "O67": [10.92, 9.94, 12.01], "O68": [7.96, 10.74, 1.89], "O69": [0.62, 10.16, 5.69], "O71": [6.72, 7.53, 5.71], "O72": [7.88, 1.85, 7.3], "O73": [5.19, 5.67, 4.57], "O76": [-1.77, 0.67, 3.01], "O77": [0.73, 7.14, 1.64], "O79": [6.53, 0.1, 5.64], "O84": [4.63, 9.32, 5.94], "O87": [3.61, 3.45, 0.75], "O90": [5.05, 7.81, 7.86], "O91": [5.39, 4.3, 2.7], "O92": [1.84, 1.29, 1.87], "O93": [11.77, 7.58, 7.41], "O95": [8.52, 1.15, 4.19], "O96": [8.92, 6.05, 6.19], "O97": [5.04, 1.54, 0.8], "O99": [2.57, 8.54, 8.52], "O102": [7.82, 9.08, 3.92], "O104": [7.34, 2.76, 1.5], "Al105": [8.15, 0.75, 5.94]}}, {"charge": "−1", "unpaired_electrons": 1, "carriers": "on or beside the defect", "formation_energy_in_r2scan_ev": 4.71, "correction_included_in_hse06_ev": 0.2, "bonds_of_the_added_Al": "O at 1.73, O at 1.75, O at 1.77, O at 1.85 Å", "atoms_with_most_spin": [{"atom": "O95", "spin": 0.85, "from_the_added_atom_angstrom": 1.8, "bonds": "Al at 1.85, Nb at 2.10 Å"}], "other_minima": [{"uncorrected_energy_over_this_in_hse06_ev": -0.48, "unpaired_electrons": 1, "carriers": "some trapped elsewhere in the film"}, {"uncorrected_energy_over_this_in_hse06_ev": 0.2, "unpaired_electrons": 1}], "unpaired_electrons_tried_in_either_method": [1], "starts": {"HSE06": 4, "r²SCAN": 12}, "largest_force_ev_per_angstrom": 0.022, "relaxed_positions_of_atoms_that_moved_over_0.15_angstrom": {"Nb6": [1.37, 9.47, 9.68], "Nb10": [9.3, 4.52, 4.39], "Nb11": [0.3, 3.34, 5.63], "Nb16": [7.5, 2.76, 8.84], "O30": [0.57, 2.45, 7.2], "O34": [8.08, 5.97, 3.76], "O38": [10.51, 0.85, -1.52], "O40": [9.97, 3.36, 5.74], "O48": [9.37, 10.41, 6.92], "O50": [5.49, 2.05, 3.47], "O55": [0.72, 9.38, 3.15], "O65": [7.42, 3.59, 4.78], "O66": [10.72, 5.61, 4.23], "O72": [7.98, 1.82, 7.37], "O76": [-0.95, 0.81, 2.69], "O79": [6.37, 0.29, 5.74], "O84": [4.56, 9.37, 5.9], "O91": [5.61, 4.43, 2.7], "O95": [8.38, 1.14, 4.2], "O96": [8.87, 6.05, 6.21], "O97": [5.15, 1.55, 0.55], "Al105": [8.05, 0.72, 5.97]}}, {"charge": "−2", "unpaired_electrons": 0, "lowest_of_the_charges_tried_at_fermi_levels": "above 1.62 eV", "formation_energy_in_r2scan_ev": 5.04, "correction_included_in_hse06_ev": 0.46, "bonds_of_the_added_Al": "O at 1.74, O at 1.76, O at 1.77, O at 1.81 Å", "unpaired_electrons_tried_in_either_method": [0, 2], "starts": {"HSE06": 2, "r²SCAN": 11}, "largest_force_ev_per_angstrom": 0.02, "relaxed_positions_of_atoms_that_moved_over_0.15_angstrom": {"Nb10": [9.3, 4.51, 4.36], "Nb11": [0.32, 3.34, 5.62], "Nb16": [7.54, 2.72, 8.73], "Nb20": [8.86, 1.7, 2.41], "O30": [0.58, 2.48, 7.2], "O34": [8.09, 5.99, 3.74], "O37": [9.91, 12.1, 1.49], "O38": [10.53, 0.86, -1.54], "O40": [9.99, 3.36, 5.71], "O48": [9.34, 10.4, 6.89], "O50": [5.49, 2.08, 3.48], "O55": [0.76, 9.38, 3.16], "O64": [8.43, 1.94, 10.08], "O65": [7.42, 3.68, 4.8], "O66": [10.7, 5.64, 4.22], "O68": [8.03, 10.63, 1.94], "O72": [7.98, 1.8, 7.24], "O79": [6.38, 0.22, 5.7], "O82": [5.69, 2.23, 8.71], "O84": [4.54, 9.35, 5.91], "O95": [8.3, 1.14, 4.07], "O96": [8.86, 6.1, 6.23], "O97": [5.19, 1.55, 0.54], "Al105": [8.06, 0.74, 5.77]}}], "notes_on_the_results": {"warnings": ["A later check found that this learned potential's quench tends to leave Nb₂O₅ too open. We haven't tested how that affects the defects."]}}